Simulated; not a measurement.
{"formula": "Fe2Ni6Ir", "space_group": "C2/m", "property": "magnetic ground state among collinear orders", "method": {"name": "r²SCAN", "program": "dft", "known_error": "On metals of V to Ni other than oxides and halides in our tests, it told rightly whether a magnet has a net moment or is an antiferromagnet in 82 of 96, made strong magnets' net moments 14% too large on average, and gave moments to 13 of 22 that have no magnetic order. Its competing phases and elements may have used any of our builds. Put on one zero, their energies agreed within 0.13 meV per atom in nine of ten, but about one magnetic run in fifty ended in another state."}, "notes": ["The moments are spins alone, and a site's is that within a sphere whose radius is about 0.4 of its atom's shortest bond.", "A label such as Ni1 counts that element's sites, in the structure's order.", "The values with spin–orbit coupling rest on a further run, with no atom moved and the spins started along c. All the others leave it out.", "Moments that are too large can reverse the polarisation's sign, as they do in iron.", "r²SCAN puts the magnetic metals Cr, Fe and Co too low in energy beside many of their compounds, so one that has been made can seem unstable, most of all where that element is among its competing phases.", "In our tests r²SCAN made most magnetic metals' net moments too large, a few by over half. A weak moment can be several times too large, and even a large one may not be real."], "caution": "Some of these results are doubtful; see the notes after them.", "structure": {"cell": {"a": 10.741, "b": 3.547, "c": 5.653, "beta": 108.43}, "sites": [["Fe", "4i", 0.4396, 0, 0.6627], ["Ni", "4i", 0.1122, 0, 0.6637], ["Ni", "4i", 0.2247, 0, 0.3341], ["Ni", "4i", 0.3286, 0, 0.9967], ["Ir", "2a", 0, 0, 0]], "relaxed_in": "r²SCAN", "starting_structure": "a calculated one from the Alexandria database"}, "values": {"magnetic_order": "ferromagnetic", "kind_of_order_is_decided_in_this_method": true, "net_moment_μB_per_formula_unit": 10.97, "magnetisation_T": 1.25, "site_moments_μB": {"Fe": 3.12, "Ni1": 0.8, "Ni2": 0.78, "Ni3": 0.79, "Ir": 0.6}, "spin_polarisation_at_fermi_level_percent": -59, "with_spin_orbit": {"sizes_of_spin_moments_μB": {"Fe": 3.11, "Ni": 0.78, "Ir": 0.57}, "net_spin_moment_μB_per_formula_unit": 10.87}, "without_it_on_the_same_k_points": {"sizes_of_spin_moments_μB": {"Fe": 3.12, "Ni": 0.79, "Ir": 0.61}, "net_spin_moment_μB_per_formula_unit": 10.98}, "list_of_orders": [{"order": "parallel spins", "energy_meV_per_magnetic_atom": 0}, {"order": "spins opposed in none of the Fe–Fe pairs at 2.57 Å, all at 3.62 Å and none at 4.29 Å", "energy_meV_per_magnetic_atom": 31}, {"order": "spins opposed in none of the Fe–Fe pairs at 2.57 Å, half at 3.62 Å and half at 4.29 Å", "energy_meV_per_magnetic_atom": 35}, {"order": "spins opposed in none of the Fe–Fe pairs at 2.57 Å, all at 3.62 Å and all at 4.29 Å", "energy_meV_per_magnetic_atom": 60}, {"order": "spins opposed in all of the Fe–Fe pairs at 2.57 Å, all at 3.62 Å and none at 4.29 Å", "energy_meV_per_magnetic_atom": 61}]}, "ground_state": {"method": "r²SCAN", "program": "dft", "energy_above_hull_meV_per_atom": 53}, "notes_on_the_results": {"notes": ["By their coarse meshes of k-points, the list's energies can be several meV off.", "The polarisation is averaged over about 0.1 eV, and is negative since it favours the minority spin.", "This is the lowest state found from 15 collinear starts. The list's distances and energies, per Fe or Ni atom, are from rougher runs with fewer k-points, on the structure relaxed from parallel spins. With the two compared states relaxed and with the full k-points, the best other state lies 30 meV per Fe or Ni atom higher. The list leaves out further states, from +63 up."]}}